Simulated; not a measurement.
{"film": "amorphous InGaZnO₄ of low density (4.75 g/cm³)", "defect": "an oxygen vacancy", "method": "Plane-wave PAW DFT in VASP 6.6.1, with the potentials In_d, Ga_d_GW, Zn, O and H, at 450 eV, in a periodic amorphous cell of about 72 metal atoms, made self-consistent at the one k-point (¼, ¼, ¼). Each run begins with a rough one in PBEsol, which in a charged cell gives a BRMIX warning, as it starts from neutral atoms. Every run is a single point at a structure that r²SCAN relaxed in our DFT code, in a cell that a learned potential had quenched. A defect's structure is a minimum from a search about one site. It needn't be the lowest there, nor its charge the stable one. The cell has one defect for about 100 O, and a uniform background cancels any charge. Its O are matched to the perfect film's by the least movement, which also names any vacant site, and a distance from the defect is from the nearest of that site and its H. r²SCAN and LAK are meta-GGAs, and HSE06 is a screened hybrid. A quadrupole coupling, as NMR sees it, is C_Q = eQV_zz/h, where V_zz is the largest principal value in size of the electric field gradient at the nucleus, with the atoms at rest and no spin. η is that tensor's asymmetry, from 0 to 1, and near 1 the sign of C_Q means little. Q is 2.85783 for ²H, −25.58 for ¹⁷O, 772 for ¹¹⁵In, 107 for ⁷¹Ga and 122 for ⁶⁷Zn, in mb (Pyykkö, Mol. Phys. 116, 1328, 2018), the last good to 8%. The cores are frozen, so their polarisation is left out. The atoms described are any H, any hydroxyl's O, the nearest metal to any H on metal and, where electrons are trapped, the nearby metal or pair of metals whose spheres gain most s electrons in r²SCAN. Beside an H, those must also match the metals that hold the electrons in our DFT code. If that leaves no O or no metal, the most changed one is added, which is that within 4 Å whose 1s level the defect moves most, up or down. In, Ga and Zn count as bonded to O within 2.65, 2.35 and 2.5 Å, and to H within 2.45, 2.2 and 2.25, and H to O within 1.3.", "film's_making": "The film is modelled by 8 cubic, periodic and stoichiometric cells of 168 atoms, with no surface and no hydrogen of their own. A learned potential cooled each from a melt, at 10 K/ps from 1,900 to 700 K, in a swollen box that it then released, which left it less dense, with wider voids. r²SCAN relaxed the cells to zero pressure, though a cube keeps a shear stress of about 1 GPa, and aged them: it put a vacancy (neutral, and +2) or a proton at each O, or a hydride beside each metal atom, relaxed, undid that and relaxed again, and kept any form that was over 0.04 eV lower with no O–O or metal–metal bond. A wider search can still find lower ones. A sputtered or ALD film isn't made so, and its structure may differ.", "known_errors": "Against PySCF's r²SCAN with all electrons in 11 small molecules, the gradients at In, Ga and Zn were on average 10 to 12% too small with the usual potentials, and 2 to 4% with semicore ones, which free the next s and p shells. With either they were about 4% too small at O, and 3% too large at H. In four cells of amorphous InGaZnO₄, semicore potentials raised In's by 10%, Ga's by 9% and Zn's by 4%. No value here is corrected for that. In five defects' cells with the usual potentials, a cutoff of 600 eV or four k-points moved an element's in r²SCAN by under 1% on average. No larger cell was tried, and no second code has repeated a film.", "lab_check": "Against seven measured couplings of Zn, Ga and O in crystalline oxides and hydroxides, r²SCAN's median miss was 20%, which misses our bar of 15%, LAK's 20% and HSE06's 18%. r²SCAN's were 20 to 26% too small at three Ga, 43% at the one Zn, and up to 17% too large at three O. With semicore potentials, which we tried afterwards, its median miss was 18%. We found none at In or H, or in a film.", "series": "Quadrupole couplings: oxygen vacancies in amorphous InGaZnO₄ of low density (4.75 g/cm³)", "cell": {"name": "cell 6, site 84", "atoms_with_no_defect": "In24 Ga24 Zn24 O96", "side_Å": 13.84, "film's_density_g/cm³": 4.75}, "charge": "+2", "metals_about_the_vacant_site_in_the_perfect_film": "Ga2Zn", "atoms_within_4_Å_of_the_defect_or_described_below,_by_their_numbers_in_this_cell,_xyz_in_Å": "the vacant site: 0.00 0.00 0.00; Ga 28: 0.46 -1.61 1.87; O 142: 0.26 1.87 1.69; O 97: 1.77 -2.07 0.61; O 94: -0.58 2.56 -1.18; O 158: -1.03 -0.75 2.59; Ga 26: -0.98 2.70 0.60; Zn 55: 1.18 2.13 -1.75; O 115: 1.63 -0.59 2.93; O 83: -2.64 2.02 1.03; Ga 42: 1.94 2.63 1.42; O 118: 2.34 2.74 -0.35; O 166: -0.28 -3.28 1.50; O 79: 2.25 1.10 -2.81; In 14: 0.22 0.79 3.70", "about_this_form": ["A wider search in r²SCAN has since found a lower form at this site and charge."], "nuclei": [{"nucleus": "¹⁷O of atom 94", "is": "the most changed O within 4 Å", "neighbours_(and_how_many_O_each_metal_has)": "Ga at 1.83 Å (4 O), Zn at 1.90 Å (3 O), In at 2.10 Å (5 O)", "from_the_defect_Å": 2.88, "in_the_perfect_film": "Ga at 1.85 Å (4 O), Zn at 1.99 Å (4 O), In at 2.04 Å (5 O)", "moved_from_there_Å": 0.21, "in_the_perfect_film_in_r²SCAN": {"C_Q_MHz": 5.35, "η": 0.79}, "C_Q_MHz": {"r²SCAN": 6.11, "LAK": 5.58, "HSE06": 6.3}, "η": {"r²SCAN": 0.52, "LAK": 0.57, "HSE06": 0.53}}, {"nucleus": "⁷¹Ga of atom 28", "is": "the most changed metal within 4 Å", "neighbours": "O at 1.86, 1.87, 1.88 and 1.88 Å; nearest metal Ga at 2.68 Å", "from_the_defect_Å": 2.51, "in_the_perfect_film": "O at 1.85, 1.94, 1.96, 1.96 and 2.02 Å; nearest metal Ga at 2.77 Å", "moved_from_there_Å": 0.68, "in_the_perfect_film_in_r²SCAN": {"C_Q_MHz": -10.4, "η": 0.44}, "C_Q_MHz": {"r²SCAN": 47.1, "LAK": 47.0, "HSE06": 48.8}, "η": {"r²SCAN": 0.11, "LAK": 0.11, "HSE06": 0.12}}], "other_atoms_within_4_Å": {"columns": "the atom (and its neighbours), its distance from the defect in Å, C_Q in MHz in the perfect film in r²SCAN, the same here in r²SCAN, LAK and HSE06, and η here in r²SCAN", "rows": ["O 142 (InGa2) 2.53 5.25 5.54 5.09 5.77 0.56", "O 97 (Ga3) 2.79 5.22 4.85 4.55 5.01 0.68", "O 158 (InGa2, was InGa2Zn) 2.89 -3.54 -3.78 -3.57 -3.90 0.87", "Ga 26 (4 O) 2.93 19.7 20.3 20.4 21.4 0.30", "Zn 55 (3 O, was 4 O) 3.00 -23.8 48.9 49.7 50.2 0.48", "O 115 (InGa2) 3.40 4.65 4.25 3.89 4.49 0.64", "O 83 (InGaZn2) 3.48 2.59 3.44 3.24 3.44 0.46", "Ga 42 (4 O) 3.56 14.7 -11.4 -11.2 -11.7 0.99", "O 118 (GaZn2) 3.62 5.40 5.22 4.67 5.41 0.27", "O 166 (Ga2Zn) 3.62 5.25 4.74 4.39 4.89 0.63", "O 79 (InZn2) 3.76 4.71 4.81 4.30 5.05 0.69", "In 14 (6 O) 3.79 -159 -174 -173 -183 0.44"]}, "run_times": ["r²SCAN ground state, with core levels and field gradients, in VASP, 2 runs (167 to 168 atoms): 738 to 1,453 s each on 16 vCPUs (AMD EPYC, Intel Xeon).", "LAK ground state, with core levels and field gradients, in VASP (167 atoms): 1,194 s on 16 vCPUs (AMD EPYC).", "HSE06 ground state, with core levels and field gradients, in VASP (167 atoms): 2,585 s on 16 vCPUs (Intel Xeon)."]}